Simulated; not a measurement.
{"formula": "Ag2Al2SeS3", "space_group": "C2", "property": "point defect", "of": {"defect": "Se on S's site", "site": ["S", "4c", 0.2508, 0.267, 0.7026]}, "method": {"name": "HSE06 supercell at one k-point, with the atoms held where r²SCAN left them after a search in PBEsol, and corrected for its size", "program": "VASP 6.6.1, with our DFT code for the band gap and the permittivities, and pydefect 0.10.1 for the correction", "known_error": "This sort of defect wasn't checked systematically, but donors' levels deeper than 0.1 eV were 0.3 eV from measured ones on average, and anion vacancies' 0.5 eV."}, "notes": ["VASP then ran HSE06 on one of the defect's structures and on the perfect cell, with the atoms held. Those are the states that were stable in r²SCAN or might become so, and the hybrid hasn't tested any other charge. The valence-band top is the perfect cell's highest level, moved by r²SCAN's step from its k-point to the true top, and the gap of 2.9 eV is HSE06's by our DFT code.", "An electron that might trap itself beside it wasn't sought. Only the nearest neighbours are listed, so longer bonds may be left out.", "The remaining notes are on the crystal's structure and ground state.", "r²SCAN puts Cu's and Ag's filled d levels too high, so such a compound's gap is typically 0.6 to 1.1 eV too narrow, and can close."], "caution": "Some of these results are doubtful; see the notes after them.", "structure": {"cell": {"a": 11.923, "b": 5.751, "c": 5.847, "beta": 118.53}, "sites": [["Ag", "4c", 0.1339, 0, 0.871], ["Al", "4c", 0.127, 0.5177, 0.3822], ["Se", "2a", 0, 0.2957, 0], ["S", "2b", 0, 0.7198, 0.5], ["S", "4c", 0.2508, 0.267, 0.7026]], "relaxed_in": "r²SCAN", "starting_structure": "a calculated one from the Open Quantum Materials Database"}, "values": {"host_band_gap_eV": 2.91, "stable_charges": [0], "transition_levels": []}, "ground_state": {"method": "r²SCAN", "program": "our DFT code", "energy_above_hull_meV_per_atom": 3, "magnetic_order": "none"}, "notes_on_the_results": {"notes": ["Charges from +2 to −2 were calculated, in a supercell of 48 atoms whose images lie 10.5 Å apart. There, at one mean-value k-point, away from Γ, VASP relaxed 14 defect structures with PBEsol, and then, with r²SCAN, the best at each charge that the defect held. A relaxation stops, often at its first step in the second functional, once it is predicted to gain under 4 meV more in the first or 8 meV in the second, and that gain is counted. One that runs out of steps may have up to 50 meV left. The size correction (after Kumagai and Oba) uses a static permittivity of 7.7 to 8.0 by axis. Of two sites it is on the one that is lowest at a charge of 0, by 0.01 eV in PBEsol. Its other charges were started only there, and on another site its levels may differ.", "The defect is neutral at every Fermi level, with no level found in the gap. No positive state was found to be stable in the gap. No negative state was found to be stable in the gap.", "Counting from the valence-band top, the study from r²SCAN's energies, in the same gap, has no level in the gap.", "At a charge of 0, it has 2 Al at 2.38 Å and 2 Ag at 2.66 Å, where S had 2 Al at 2.26 Å and 2 Ag at 2.57 Å.", "HSE06 often makes so wide a gap too narrow, by a few tenths of an eV or, in the widest, by over 2 eV, so levels may lie further from one edge or both than is given, and one just inside the true gap may be missed."]}, "run_times": {"this_property": ["Our DFT code, r²SCAN single point (8 atoms, 60 k-points): 9 s on 4 vCPUs (AMD EPYC).", "Our DFT code, HSE06 single point with band energies (8 atoms, 60 k-points, bands at 3 k-points): 57 s on 16 vCPUs (AMD EPYC).", "Our DFT code, r²SCAN single point with band energies (8 atoms, 5×5×5 k-mesh, bands at 4 k-points): 13 s on 4 vCPUs (AMD EPYC).", "Our DFT code, r²SCAN DFPT Γ-point phonons, permittivity and Born charges with their ground state (8 atoms, 96 k-points, further k-points of its own for the field's response): 37 s on 16 vCPUs (AMD EPYC).", "pydefect, finite-size charge corrections, 12 runs: 2 s each on 4 vCPUs (AMD EPYC), summing to 24 s.", "Its runs, timed or not, include those on the perfect crystal, and the semilocal search for the defect's structures."]}}